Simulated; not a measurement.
{"formula": "CsLiSnO3", "space_group": "P2_1/m", "property": "band gap", "method": {"name": "HSE06, without phonons or spin–orbit coupling, but for the values that name the coupling", "program": "dft", "known_error": "In our tests on crystals other than halides to which it gave 4 to 6 eV, HSE06 missed 14 measured band gaps by 0.4 eV on average, nearly always too narrow, and 28 edges of absorption by as much, either way."}, "notes": ["HSE06's band edges were sought on its k-mesh, at points where the ground state's bands lie at or near their edges, and where its own levels pointed to a narrower gap. So a place that symmetry doesn't fix is usually taken from those bands, and is only rough.", "The change that spin–orbit coupling makes to the gap is from HSE06 made self-consistent with it.", "Coordinates of k are in the reciprocal axes of the conventional cell."], "values": {"band_gap_eV": 4.1, "gap_type": "indirect", "valence_top_at": "near k = (0.04, 0.21, 0)", "conduction_bottom_at": "Γ", "least_direct_gap_eV": 4.27, "least_direct_gap_at": "Γ", "band_gap_with_spin_orbit_eV": 4.1, "least_direct_gap_with_spin_orbit_eV": 4.26}, "structure": {"cell": {"a": 7.675, "b": 3.35, "c": 8.054, "beta": 114}, "sites": [["Cs", "2e", 0.2321, 0.25, 0.2722], ["Li", "2e", 0.0744, 0.25, 0.5968], ["Sn", "2e", 0.6804, 0.25, 0.1474], ["O", "2e", 0.1557, 0.25, 0.8629], ["O", "2e", 0.513, 0.25, 0.8685], ["O", "2e", 0.8158, 0.25, 0.4184]], "relaxed_in": "r²SCAN", "starting_structure": "a calculated one from the Alexandria database"}, "ground_state": {"method": "r²SCAN", "program": "dft", "energy_above_hull_meV_per_atom": 48, "band_gap_eV": 3.13, "band_gap_with_spin_orbit_eV": 3.14, "magnetic_order": "none"}, "run_times": {"this_property": ["HSE06 single point with band energies, 2 runs (12 atoms): 5 s (30 k-points, bands at 1 k-point) and 21 s (48 k-points, bands at 6 k-points) on 16 vCPUs.", "HSE06+SOC single point with band energies (12 atoms, 30 k-points, bands at 1 k-point): 58 s on 16 vCPUs (Intel Xeon).", "Together these used 22 vCPU-minutes."]}}